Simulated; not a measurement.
{"formula": "FeNi3", "space_group": "Pm-3m", "property": "dilute substitutional solute", "of": {"solute": "Ag"}, "method": {"name": "r²SCAN supercell, relaxed in a fixed cell and corrected for its strain", "program": "dft", "known_error": "In pure non-magnetic metals, plain r²SCAN missed 22 measured heats of solution by 0.13 eV on average and up to 0.5, 32 changes of volume by 0.6 Å³ and up to 3.8, with transition metals' the worst, and 18 bindings with a vacancy by 0.07 eV and up to 0.2, and all three heats at saturation were 0.3 to 0.7 eV too high; no compound was checked; no magnet was checked in this functional."}, "notes": ["One atom of Ag took the place of one of Fe or Ni in a ferromagnetic supercell of 64 atoms that repeats every 9.9 Å, and the atoms were relaxed in the fixed cell. Each of two unlike sites was calculated.", "No site between the atoms was calculated. Each relaxation kept its starting symmetry, so a lower form with less would have been missed. Zero-point motion and the entropy of vibrations are left out.", "The remaining notes are on the crystal's structure and ground state.", "r²SCAN can give a metal moments that are too large, or that the real one lacks, and can choose the wrong order."], "values": {"replaces": "Fe", "heat_of_solution_from_its_element_eV": 0.96, "chemical_potential_of_the_replaced_atom_for_that_heat_from_its_element_eV": -0.51, "heat_of_solution_at_saturation_eV": 0.96, "change_of_volume_Å3_per_solute_atom": 5.1}, "structure": {"cell": {"a": 3.514}, "sites": [["Fe", "1a", 0, 0, 0], ["Ni", "3c", 0, 0.5, 0.5]], "relaxed_in": "r²SCAN", "starting_structure": "a measured one from the Crystallography Open Database"}, "ground_state": {"method": "r²SCAN", "program": "dft", "energy_above_hull_meV_per_atom": 0, "magnetic_order": "ferromagnetic"}, "notes_on_the_results": {"notes": ["Its heat of solution on Fe is 0.96 eV, counted from fcc Ag (space group Fm-3m). That is for the growth of the host that favours the solute most, with a chemical potential, counted from the element at 0 K, of −0.51 eV for Fe, in equilibrium with solid FeNi₈ from Alexandria. It would be 1.47 eV on Ni, in the growth that favours each. None of the compounds of Ag that were calculated would form first in that growth, so the heat at saturation is the same. The higher that is, the less dissolves.", "Relaxing moves the nearest atoms: 12 Ni by 0.07 Å outwards on average. By the cell's stress and the host's bulk modulus, each atom of Ag would swell the crystal by 5.1 Å³, or 47% of a mean atom's volume. For the fixed cell's strain, 0.02 eV has been taken off its energy there. The Ag has next to no moment. It changes the crystal's net moment by −3.92 μB."]}, "run_times": {"this_property": ["Choice of a supercell: 2 s on 16 vCPUs (Intel Xeon).", "r²SCAN single point, 3 runs (4 atoms, 3,456 k-points, spin-polarised): 9 to 12 s each on 4 vCPUs (AMD EPYC), summing to 31 s.", "r²SCAN single point, 6 runs (64 atoms, spin-polarised): from 28 s (3×3×3 k-mesh) to 8.1 min (6×6×6 k-mesh) on 16 vCPUs, summing to 14 min.", "r²SCAN relaxation in a fixed cell, 4 runs (64 atoms, 3×3×3 k-mesh, spin-polarised): from 45 s to 63 s (both of those: 4 steps) on 16 vCPUs, summing to 3.5 min.", "Together these used 4.6 vCPU-hours.", "Its runs, timed or not, include those on the perfect crystal, but not any shared ones behind its elements' energies and its competing phases."]}}